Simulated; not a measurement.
{"formula": "BaZnSn2F8", "space_group": "P-1", "property": "refractive index and optical absorption", "method": {"name": "r²SCAN+rVV10 by independent particles, moved to HSE06's gap, without excitons, local fields, phonons or spin–orbit coupling", "program": "dft", "known_error": "In our tests on 54 crystals with direct gaps over 1.2 eV, it missed the refractive index measured below the gap by 3% on average, while Abbe numbers were about a quarter too high, and absorption near the edge was often only half the measured."}, "notes": ["Local fields would lower the index and the absorption most for light polarised perpendicular to its layers. In our tests on four layered semiconductors, that index less the one within the layers was 0.2 to 0.6 too high, so a large birefringence may be half the real one, and a small one many times too small or of the wrong sign.", "The onsets rest on HSE06's gap, which is too narrow in such halides, and leave out excitons, which lower a real edge and so take back part of that error. In our tests on five, that gap lay from 1.5 eV under the measured edge of absorption to 0.3 above it.", "Coordinates of k are in the reciprocal axes of the conventional cell.", "The remaining notes are on the crystal's structure and ground state.", "The gap of a halide in r²SCAN+rVV10 is typically 25 to 35% too narrow, by our tests."], "caution": "The crystal's structure or ground state is in some doubt; see the notes after the results.", "values": {"refractive_index_at_long_wavelengths": 1.75, "electronic_permittivity": 3.07, "refractive_index_at_589_nm": 1.79, "refractive_index_at_589_nm_by_polarisation": {"at 14° from b": 1.74, "at 25° from a": 1.77, "at 7° from c": 1.85}, "birefringence_at_long_wavelengths": 0.084, "birefringence_at_589_nm": 0.107, "abbe_number": 28, "onset_of_direct_absorption_at_1_per_μm_eV": 4.78, "onset_above_band_gap_eV": 0.16, "onset_of_direct_absorption_at_10_per_μm_eV": 4.9, "direct_absorption_at_589_nm_per_μm": 0, "efficiency_of_an_ideal_solar_cell_0.5_μm_thick_by_direct_absorption_percent": 0.0}, "structure": {"cell": {"a": 4.446, "b": 6.038, "c": 7.099, "alpha": 93.69, "beta": 75.26, "gamma": 91.35}, "sites": [["Ba", "1a", 0, 0, 0], ["Zn", "1b", 0, 0, 0.5], ["Sn", "2i", 0.3939, 0.5768, 0.2871], ["F", "2i", 0.0586, 0.766, 0.6608], ["F", "2i", 0.0573, 0.2865, 0.7211], ["F", "2i", 0.4212, 0.9409, 0.3227], ["F", "2i", 0.4898, 0.2873, 1.0001]], "relaxed_in": "r²SCAN+rVV10", "starting_structure": "a calculated one from the Alexandria database"}, "ground_state": {"method": "r²SCAN+rVV10", "program": "dft", "energy_above_hull_meV_per_atom": 72, "magnetic_order": "none"}, "notes_on_the_results": {"notes": ["Every transition is moved up by 0.79 eV, which makes the least direct gap 4.71 eV, as in HSE06. The band gap in HSE06 is 4.62 eV, and without phonons nothing is absorbed between the two.", "The transition across r²SCAN+rVV10's least direct gap, at the zone-boundary point k = (0.5, 0, 0), is forbidden or nearly so: its Kane energy 2|p|²/m is under 0.01 eV. The first transition at that point whose mean Kane energy is 1 eV or more lies 0.44 eV higher.", "Some polarisation reaches 1 per μm at 4.74 eV, and at 5.38 eV all of them do, a spread of 0.63 eV. The first polarisation lies at 26° from c and the last nearly perpendicular to the ac plane, 89° apart.", "Up to 12 eV, the mean ε₂, smoothed, has peaks of 2.9 at 5.2 eV, 2.8 at 5.9 eV and 2.5 at 7.9 eV.", "The remaining notes are on the crystal's structure and ground state.", "The crystal's relaxation moved far from the starting structure."]}, "run_times": {"this_property": ["HSE06 single point with band energies (12 atoms, 32 k-points, bands at 4 k-points): 19 s on 16 vCPUs (AMD EPYC).", "r²SCAN+rVV10 single point with independent-particle optics, 2 runs (12 atoms, 108 k-points): 12 s (1 k-point for the optics, 28 empty bands) and 2.0 min (44 empty bands) on 16 vCPUs (AMD EPYC).", "Together these used 40 vCPU-minutes."]}}